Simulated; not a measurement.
{"formula": "ZnSiO3", "space_group": "C2/c", "property": "core-level binding energy in X-ray photoemission", "of": {"line": "O 1s"}, "method": {"name": "HSE06 without the valence electrons' spin–orbit coupling, with a core electron taken out of one atom in a supercell of 60 atoms, and the valence electrons relaxed (ΔSCF)", "program": "dft", "known_error": "In our tests without moments, this calculation in HSE06 missed 25 measured lines of B to Ti by 0.45 eV on average, mostly on the low side."}, "notes": ["The hole leaves the supercell charged. The DFT code adds 0.78 eV for its periodic images, with the electrons' permittivity of 3.0 to 3.2 that it gives in r²SCAN.", "Counted from the valence band's top, an energy tells as much of that top as of the atom's charge, and a spectrum that is counted from the Fermi level would lie higher.", "The sites of O are numbered as the structure lists them, and a value without a site is the mean over its atoms.", "The energies are the calculation's own, with no measured line to set their scale. In the supercell, the DFT code's search for a lower state of the electrons was off. Satellites, vibrations and surfaces are left out.", "The remaining notes are on the crystal's structure and ground state.", "The measured crystal that matches it was made under high pressure, and may be only metastable at normal pressure.", "The gap in r²SCAN is typically 20 to 30% too narrow, by our tests."], "structure": {"cell": {"a": 9.8, "b": 9.205, "c": 5.294, "beta": 111.73}, "sites": [["Zn", "4e", 0, 0.109, 0.25], ["Zn", "4e", 0, 0.7661, 0.25], ["Si", "8f", 0.1976, 0.4154, 0.2334], ["O", "8f", 0.1207, 0.2606, 0.1253], ["O", "8f", 0.1231, 0.0865, 0.644], ["O", "8f", 0.1448, 0.4735, 0.4737]], "relaxed_in": "r²SCAN", "starting_structure": "a measured one from the Crystallography Open Database"}, "values": {"binding_energy_from_the_valence_band_top_eV": 527.47, "binding_energy_from_the_valence_band_top_by_site_eV": {"O1": 527.14, "O2": 527.29, "O3": 527.99}, "counted_from": "the valence band's top"}, "ground_state": {"method": "r²SCAN", "program": "dft", "energy_above_hull_meV_per_atom": 28, "magnetic_order": "none"}, "notes_on_the_results": {"notes": ["The same calculation in plain r²SCAN gives a mean of 529.14 eV. Part of that difference is the core's own, and alike in all of the element's crystals.", "The energies include +0.08 eV, by which a finer search of the k-points moves their zero in the ground state's own functional."]}, "run_times": {"this_property": ["HSE06 single point (20 atoms, 18 k-points): 26 s on 16 vCPUs (AMD EPYC).", "r²SCAN DFPT permittivity and Born charges with their ground state (20 atoms, 45 k-points, 96-point k-mesh for the field's response in a reduced basis): 3.2 min on 16 vCPUs (Intel Xeon).", "pydefect, image-charge correction: 1 s on 4 vCPUs (AMD EPYC).", "HSE06 ΔSCF core-level binding energy from a ground state and a spin-polarised core-hole run, 3 runs (60 atoms, 6 k-points): 8.4 to 15 min each on 16 vCPUs, summing to 35 min.", "r²SCAN single point (20 atoms, 18 k-points): 3 s on 4 vCPUs (AMD EPYC).", "r²SCAN ΔSCF core-level binding energy from a ground state and a spin-polarised core-hole run, 3 runs (60 atoms, 6 k-points): 65 to 77 s each on 16 vCPUs, summing to 3.5 min.", "Together these used 11 vCPU-hours."]}}